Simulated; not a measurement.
{"formula": "PdSn4P2", "space_group": "P2/m", "property": "optical response and colour of a metal", "method": {"name": "r²SCAN+rVV10", "program": "dft", "known_error": "In our tests on 21 metals, its reflectance near 633 nm missed the measured one by 4 percentage points in the median, but by 19 to 28 in copper, TiN and AuAl₂, and in an earlier test by 38 in VN."}, "notes": ["The spectrum is that of independent particles, without local fields or spin–orbit coupling. The free electrons' damping isn't calculated, but taken as 0.1 eV. The transitions between bands are smeared by 0.1 eV, and their lifetimes, which would smooth peaks and dips, are left out.", "A reflectance is a flat surface's at normal incidence, and the colour is that of its mirror reflection in daylight. They and ε are means over polarisations. The film is free-standing and has that mean ε, and the sunlight is AM1.5G. The sphere is far smaller than the wavelength, and a value for a range is a mean over photon energy. The dip is the lowest clear local minimum from 390 to 750 nm, and its place is only rough.", "The lowest plasmon is taken as the first energy at which ε₁ rises through zero with an ε₂ under 2, or under 5 if that zero is sharp. The strongest peak of energy loss can lie far higher. Over 8 eV ε₁ often grazes zero, so the plasmon can be many eV wide, and another zero could have counted. Its energy hasn't been tested against measurement."], "structure": {"cell": {"a": 6.764, "b": 3.946, "c": 7.265, "beta": 115.74}, "sites": [["Pd", "1a", 0, 0, 0], ["Sn", "2m", 0.2798, 0, 0.8381], ["Sn", "2n", 0.2332, 0.5, 0.2498], ["P", "2n", 0.3391, 0.5, 0.6416]], "relaxed_in": "r²SCAN+rVV10", "starting_structure": "a calculated one from the Alexandria database"}, "values": {"unscreened_plasma_energy_of_free_electrons_eV": 3.38, "least_unscreened_plasma_energy_over_polarisations_eV": 2.54, "polarisation_of_plasmon_and_onset": "in the direction in which the crystal conducts best", "lowest_plasmon_eV": 14.89, "interband_onset_eV": null, "reflectance_percent": {"450 nm": 43, "550 nm": 49, "633 nm": 46, "650 nm": 46}, "permittivity_at_633_nm": {"ε1": 12, "ε2": 19}, "dip_in_reflectance": {"wavelength_nm": 460, "reflectance_percent": 43}, "interband_ε2": {"0.5 eV": 11, "0.75 eV": 12, "1 eV": 13, "1.25 eV": 13, "1.5 eV": 14, "2 eV": 19, "3 eV": 15, "5 eV": 9.2}, "colour_CIELAB": {"L*": 75, "a*": -2, "b*": 5, "C*": 6}, "sunlight_absorbed_by_an_opaque_piece_percent": 53, "daylight_through_a_10_nm_film_percent": 23, "width_of_hyperbolic_range_eV": 0.0, "absorption_of_a_small_sphere_in_water_um2_per_um3": {"400 to 700 nm": 12, "700 to 1350 nm": 5.7}, "mean_interband_ε2_from_800_to_2500_nm": 13}, "ground_state": {"method": "r²SCAN+rVV10", "program": "dft", "energy_above_hull_meV_per_atom": 31, "magnetic_order": "none"}, "notes_on_the_results": {"notes": ["The free electrons' plasma energy is 3.38 eV (4.3 along b, 3.0 nearly perpendicular to the bc plane and 2.5 at 10° from c). The plasmon is given for light polarised in the direction in which the crystal conducts best. That polarisation's ε₁ first rises through zero at 1.38 eV, but with an ε₂ of 9.3 that is too damped to count as a plasmon. The lowest zero that is sharp, or has little loss, is the plasmon at 14.89 eV.", "Up to 8 eV, the mean ε₂ of the transitions between bands has local peaks of 22 at 2.2 eV and 17 at 3.3 eV. For light polarised in the direction in which the crystal conducts best, the ε₂ of the transitions between bands is already over 1 at 0.3 eV, the lowest energy that is looked at, so no onset is given. A clear window, in which it stays under 1 just above the plasmon, is looked for only where the plasmon lies under 5 eV.", "At 633 nm, by axis, ε is 8.3 + 11i along b, 9.6 + 21i at 53° from c and 18 + 24i at 27° from a. Depending on the polarisation, the reflectance runs from 38 to 53%, a contrast of 14 points by the unrounded values.", "The absorption of a small sphere of it in water has no strong, clear peak between 0.5 and 5 eV, but rises to 58 μm² per μm³ by 5 eV. The sphere's plasmon needs ε₁ near −3.5 and a small ε₂.", "From 0.48 eV to 1.37 eV, ε₁ is negative for one polarisation and positive for another, and that is the widest of several such stretches. But to count as hyperbolic it has to be larger in size than ε₂ in both, and no such range is 0.05 eV wide. Within that stretch it comes nearest at 0.69 eV, where ε is −17 + 21i along b and 11 + 13i at 23° from c."]}, "run_times": {"this_property": ["r²SCAN+rVV10 single point with independent-particle optics (7 atoms, 360 k-points, 180-point k-mesh for the optics, 98 bands, k·p interpolation between the k-points): 27 s on 16 vCPUs (AMD EPYC)."]}}